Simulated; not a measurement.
{"formula": "Cu3In2GaSe6", "space_group": "C2", "property": "point defect", "of": {"defect": "Mg on Ga's site"}, "method": {"name": "HSE06 supercell at one k-point, with the atoms held where r²SCAN left them after a search in PBEsol, and corrected for its size", "program": "VASP 6.6.1, with our DFT code for the band gap and the permittivities, and pydefect 0.10.1 for the correction"}, "notes": ["Only the nearest neighbours are listed, so longer bonds may be left out.", "A shallow level's depth isn't the hybrid's own, since the model takes its mass and permittivity from the study in r²SCAN.", "The remaining notes are on the crystal's structure and ground state.", "r²SCAN puts Cu's and Ag's filled d levels too high, so such a compound's gap is typically 0.6 to 1.1 eV too narrow, and can close."], "caution": "Some of these results are doubtful; see the notes after them.", "structure": {"cell": {"a": 8.107, "b": 11.491, "c": 12.828, "beta": 108.41}, "sites": [["Cu", "2a", 0, 0, 0], ["Cu", "2b", 0, 0.2508, 0.5], ["Cu", "4c", 0.1661, 0.502, 0.3288], ["Cu", "4c", 0.1717, 0.7517, 0.8412], ["In", "2a", 0, 0.501, 0], ["In", "2b", 0, 0.7516, 0.5], ["In", "4c", 0.1656, 1.0014, 0.3295], ["Ga", "4c", 0.1659, 0.2509, 0.8318], ["Se", "4c", 0.0745, 0.6287, 0.6802], ["Se", "4c", 0.0765, 0.8686, 0.1552], ["Se", "4c", 0.089, 0.3692, 0.1752], ["Se", "4c", 0.0968, 0.1321, 0.6652], ["Se", "4c", 0.2306, 0.3798, 0.4897], ["Se", "4c", 0.2326, 0.1303, -0.0034]], "relaxed_in": "r²SCAN", "starting_structure": "a calculated one from the Materials Project"}, "values": {"host_band_gap_eV": 0.95, "stable_charges": [0, -1], "transition_levels": [{"charges": "0/-1", "above_valence_band_eV": 0.04, "below_conduction_band_eV": 0.91, "kind": "shallow acceptor"}]}, "ground_state": {"method": "r²SCAN", "program": "our DFT code", "energy_above_hull_meV_per_atom": 4, "magnetic_order": "none"}, "notes_on_the_results": {"notes": ["Charges from +1 to −1 were calculated, in a supercell of 72 atoms whose images lie 11.5 Å apart. There, at one mean-value k-point, away from Γ, VASP relaxed seven defect structures with PBEsol, and then, with r²SCAN, the best at each charge that the defect held. A relaxation stops, often at its first step in the second functional, once it is predicted to gain under 4 meV more in the first or 8 meV in the second, and that gain is counted. One that runs out of steps may have up to 50 meV left. The size correction (after Kumagai and Oba) uses a static permittivity of 11.7 to 12.3 by axis, from our DFT code's perturbation theory with r²SCAN. That functional gives this crystal a direct gap of only 0.20 eV, so the permittivity is a rough one, from a coarse k-mesh that avoids the points of high symmetry.", "VASP then ran HSE06 on two of the defect's structures and on the perfect cell, with the atoms held. Those are the states that were stable in r²SCAN or might become so, and the hybrid hasn't tested any other charge. The valence-band top is the perfect cell's highest level, moved by r²SCAN's step from its k-point to the true top, and the gap of 1.0 eV is HSE06's by our DFT code.", "As the Fermi level rises through the gap, the defect's charge goes from 0 to −1. (0/−1) is shallow: no deeper state of its hole was found, and a hydrogen-like model with a calculated band mass of 0.46 free-electron masses binds it by roughly 0.043 eV. No positive state was found to be stable in the gap.", "Counting from the valence-band top, the study from r²SCAN's energies, in the same gap, has (0/−1) shallow, about 0.043 eV from the valence-band top by a hydrogen-like model.", "At a charge of −1, it has 4 Se at 2.54 Å, where Ga had 4 Se at 2.45 Å.", "In HSE06 some of the charge is in a band at a charge of 0, so that state is left out.", "These further numbers aren't settled. A state at a charge of 0 isn't counted, since some of the charge is in a band. If it is counted, then by HSE06's own states, at 0 and −1, (0/−1) lies 0.16 eV above the valence-band top. The energy of so spread a hole depends on the cell. At its one k-point, the perfect crystal's highest filled level lies 0.09 eV below the valence-band top, and the hole gains up to 0.08 eV by exchange with itself."], "on_the_method": {"known_error": "Only two deep acceptors' levels were checked, which were 0.06 and 0.13 eV deeper than measured."}}, "run_times": {"this_property": ["Our DFT code, r²SCAN single point (24 atoms, 18 k-points): 31 s on 4 vCPUs (AMD EPYC).", "Our DFT code, HSE06 single point, 2 runs (24 atoms, 30 k-points): 5.0 to 5.2 min each on 32 vCPUs (AMD EPYC).", "Our DFT code, HSE06 single point with band energies (24 atoms, 30 k-points, bands at 5 k-points): 8.4 min on 32 vCPUs (AMD EPYC).", "Our DFT code, r²SCAN single point with band energies (24 atoms, 45 k-points, bands at 4 k-points): 22 s on 16 vCPUs (AMD EPYC).", "Our DFT code, r²SCAN DFPT permittivity and Born charges with their ground state (24 atoms, 18 k-points): 20 min on 16 vCPUs (AMD EPYC).", "Our DFT code, r²SCAN DFPT Γ-point phonons with their ground state (24 atoms, 18 k-points): 3.8 min on 16 vCPUs (AMD EPYC).", "pydefect, finite-size charge corrections, 7 runs: 3 s each on 4 vCPUs (AMD EPYC), summing to 21 s.", "Its runs, timed or not, include those on the perfect crystal, and the semilocal search for the defect's structures."]}}